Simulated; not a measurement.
{"formula": "C12H2AgBr2N4", "space_group": "P-1", "property": "electric field gradients and quadrupole couplings", "method": {"name": "r²SCAN+rVV10", "program": "dft", "known_error": "In our tests on 74 crystals, 83 quadrupole couplings of various elements lay typically 10% from the measured ones, and within 25% four times in five, though small ones can be far off."}, "notes": ["The gradients are for atoms at rest. Vzz is the tensor's principal value of largest size. A coupling is the size of eQVzz/h, for the isotope's tabulated quadrupole moment Q (Stone, IAEA, INDC(NDS)-0833, 2021). A site's number counts its element's sites in the structure's order.", "Our tests had no ²H, and no ¹⁴N in a molecule. Where water or a CH₃, NH₃ or NH₄ group turns, a measured coupling is an average, and can be far smaller.", "The remaining notes are on the crystal's structure and ground state.", "r²SCAN+rVV10 puts Cu's and Ag's filled d levels too high, so such a compound's gap is typically 0.6 to 1.1 eV too narrow, and can close."], "values": {"sites": {"Ag": {"Vzz_1e21_V_per_m2": -13.5, "asymmetry": 0.33}, "C1": {"Vzz_1e21_V_per_m2": -3.41, "asymmetry": 0.09}, "C2": {"Vzz_1e21_V_per_m2": -1.84, "asymmetry": 0.77}, "C3": {"Vzz_1e21_V_per_m2": -3.26, "asymmetry": 0.17}, "C4": {"Vzz_1e21_V_per_m2": 2.22, "asymmetry": 0.38}, "C5": {"Vzz_1e21_V_per_m2": 2.2, "asymmetry": 0.36}, "C6": {"Vzz_1e21_V_per_m2": -2.8, "asymmetry": 0.74}, "C7": {"Vzz_1e21_V_per_m2": -2.83, "asymmetry": 0.7}, "C8": {"Vzz_1e21_V_per_m2": 2.26, "asymmetry": 0.34}, "C9": {"Vzz_1e21_V_per_m2": 2.16, "asymmetry": 0.4}, "C10": {"Vzz_1e21_V_per_m2": -3.3, "asymmetry": 0.17}, "C11": {"Vzz_1e21_V_per_m2": -1.9, "asymmetry": 0.73}, "C12": {"Vzz_1e21_V_per_m2": -3.42, "asymmetry": 0.12}, "N1": {"Vzz_1e21_V_per_m2": -6.96, "asymmetry": 0.41, "isotope": "14N", "quadrupole_coupling_size_MHz": 3.44, "highest_NQR_line_MHz": 2.93}, "N2": {"Vzz_1e21_V_per_m2": -5.24, "asymmetry": 0.51, "isotope": "14N", "quadrupole_coupling_size_MHz": 2.59, "highest_NQR_line_MHz": 2.28}, "N3": {"Vzz_1e21_V_per_m2": -5.35, "asymmetry": 0.49, "isotope": "14N", "quadrupole_coupling_size_MHz": 2.64, "highest_NQR_line_MHz": 2.31}, "N4": {"Vzz_1e21_V_per_m2": -6.46, "asymmetry": 0.54, "isotope": "14N", "quadrupole_coupling_size_MHz": 3.19, "highest_NQR_line_MHz": 2.82}, "H1": {"Vzz_1e21_V_per_m2": 2.81, "asymmetry": 0.1, "isotope": "2H", "quadrupole_coupling_size_MHz": 0.194, "highest_NQR_line_MHz": 0.151}, "H2": {"Vzz_1e21_V_per_m2": 2.83, "asymmetry": 0.1, "isotope": "2H", "quadrupole_coupling_size_MHz": 0.196, "highest_NQR_line_MHz": 0.151}, "Br1": {"Vzz_1e21_V_per_m2": 77.6, "asymmetry": 0.11, "Vzz_axis": "towards a neighbouring C", "isotope": "79Br", "quadrupole_coupling_size_MHz": 580, "highest_NQR_line_MHz": 290}, "Br2": {"Vzz_1e21_V_per_m2": 77.9, "asymmetry": 0.11, "Vzz_axis": "towards a neighbouring C", "isotope": "79Br", "quadrupole_coupling_size_MHz": 582, "highest_NQR_line_MHz": 291}}}, "structure": {"cell": {"a": 7.185, "b": 7.713, "c": 11.509, "alpha": 84.25, "beta": 74.06, "gamma": 65.34}, "sites": [["Ag", "2i", 0.2249, 0.0094, 0.0152], ["C", "2i", 0.139, 0.6895, 0.7882], ["C", "2i", 0.1743, 0.5142, 0.7413], ["C", "2i", 0.18, 0.3743, 0.8301], ["C", "2i", 0.2118, 0.4925, 0.614], ["C", "2i", 0.2217, 0.6475, 0.5388], ["C", "2i", 0.2438, 0.3275, 0.5529], ["C", "2i", 0.2575, 0.6408, 0.4159], ["C", "2i", 0.275, 0.3224, 0.4301], ["C", "2i", 0.2804, 0.4785, 0.3552], ["C", "2i", 0.2941, 0.6041, 0.1426], ["C", "2i", 0.3071, 0.4598, 0.2285], ["C", "2i", 0.3496, 0.2833, 0.1798], ["N", "2i", 0.1062, 0.8354, 0.8283], ["N", "2i", 0.1806, 0.2723, 0.9114], ["N", "2i", 0.2812, 0.7154, 0.066], ["N", "2i", 0.3897, 0.1367, 0.1375], ["H", "2i", 0.2039, 0.7757, 0.5799], ["H", "2i", 0.295, 0.1935, 0.3889], ["Br", "2i", 0.2393, 0.1072, 0.6388], ["Br", "2i", 0.2859, 0.8535, 0.3298]], "relaxed_in": "r²SCAN+rVV10", "starting_structure": "a measured one from the Crystallography Open Database"}, "ground_state": {"method": "r²SCAN+rVV10", "program": "dft", "energy_above_hull_meV_per_atom": 478, "magnetic_order": "none"}, "notes_on_the_results": {"notes": ["By Löwdin's projections, Br1's p orbital along the axis of Vzz holds 1.17 electrons, and the two across it 1.93 each on average; Br2's p orbital along the axis of Vzz holds 1.17 electrons, and the two across it 1.93 each on average. These counts move charge from anions to cations, so they compare only between sites with like neighbours, and to about 0.03 electron. In our tests such counts followed large changes of a gradient, but not always those of about 10%."]}, "run_times": {"this_property": ["r²SCAN+rVV10 single point with electric field gradients (42 atoms, 80 k-points): 31 s on 16 vCPUs (AMD EPYC).", "r²SCAN+rVV10 single point (42 atoms, 80 k-points): 42 s on 16 vCPUs (AMD EPYC).", "Together these used 19 vCPU-minutes."]}}